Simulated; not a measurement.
{"formula": "Na8CmO6", "space_group": "P-1", "property": "effective masses", "method": {"name": "r²SCAN without spin–orbit coupling or phonons, as the bare bands' conductivity masses, averaged over each edge's carriers at 300 K", "program": "The DFT code and BoltzTraP2 26.3.1"}, "notes": ["A carrier's mass is the harmonic mean over directions.", "The distance to the next band is the least at one k-point, among the states within 0.1 eV of the edge.", "A density-of-states mass is that of one band with both spins which would hold as many carriers.", "The moments are held in their order, which a real crystal may have lost at 300 K. Another order, even of nearly the same energy, can halve or double a heavy mass.", "In reality an actinide's 5f bands are much changed by spin–orbit coupling and by correlation, which are left out, so the figures for any edge that is made of them are only a rough guide.", "Coordinates of k are in the reciprocal axes of the conventional cell.", "The remaining notes are on the crystal's structure and ground state.", "Nearly all the compounds of Cm from which the hull is built are copies of like elements' compounds, so a missing competing phase is likelier than usual.", "A partly filled 5f shell has several states in r²SCAN, and a calculation can end in one that is up to 0.1 eV per atom above the lowest, with another gap and another ranking of the magnetic orders. An order of the 5f electrons can distort a crystal far more here than it really does: in our tests it strained a cubic one by 3.5%.", "The ground state's moments on curium are the spins alone, without the orbital moments that spin–orbit coupling brings. The real moments on curium, and their order, may be quite different, or they may vanish.", "r²SCAN puts the filled 5f levels of curium too high and the empty ones too low, so the real gap may be much wider than r²SCAN's, as it was by 1.5 to 2 eV in our tests of three dioxides.", "With spin–orbit coupling a gap in r²SCAN is usually too narrow, so it needn't be nearer the real one than the gap without.", "r²SCAN can choose the wrong magnetic order, or give one to a crystal that really has none."], "caution": "Some of these results are doubtful; see the notes after them.", "values": {"electron_mass_mₑ": 5.1, "electron_masses_by_direction_mₑ": {"at 12° from c": 3.5, "at 30° from [101]": 5.3, "at 11° from the normal to the ac plane": 8.5}, "electron_density_of_states_mass_mₑ": 3.4, "effective_density_of_conduction_states_at_300_K_per_cm3": 1.6e+20, "conduction_bottom_at": "near k = (−0.32, 0.15, 0.38)", "distance_to_the_next_conduction_band_of_its_spin_eV": 2.34, "distance_to_the_conduction_bottom_of_the_other_spin_eV": 2.06, "hole_mass_mₑ": 6.3, "hole_masses_by_direction_mₑ": {"along [101]": 2.8, "at 12° from the normal to the ac plane": 12, "at 13° from [10−1]": 30}, "hole_density_of_states_mass_mₑ": 7.9, "effective_density_of_valence_states_at_300_K_per_cm3": 5.6e+20, "valence_top_at": "Γ", "distance_to_the_next_valence_band_of_its_spin_eV": 0.0, "distance_to_the_valence_top_of_the_other_spin_eV": 0.78}, "structure": {"cell": {"a": 6.214, "b": 6.43, "c": 6.713, "alpha": 92.49, "beta": 115.31, "gamma": 117.87}, "sites": [["Na", "2i", 0.1538, 0.2448, 0.6543], ["Na", "2i", 0.2651, 0.5024, 0.3653], ["Na", "2i", 0.288, 0.6312, 0.974], ["Na", "2i", 0.4071, 0.903, 0.651], ["Cm", "1a", 0, 0, 0], ["O", "2i", 0.1126, 0.9002, 0.7647], ["O", "2i", 0.1521, 0.7732, 0.2313], ["O", "2i", 0.4606, 0.3669, 0.2212]], "relaxed_in": "r²SCAN", "starting_structure": "a guess, made by putting other elements into another crystal's structure, with its cell estimated from like compounds, by learned potentials and a fit to DFT's volumes"}, "ground_state": {"method": "r²SCAN", "program": "dft", "energy_above_hull_meV_per_atom": 30, "magnetic_order": "ferromagnetic"}, "notes_on_the_results": {"notes": ["The gap of these bands, 0.40 eV, is well under HSE06's, 1.56, so their edges may be other states than the real ones, or have other shapes.", "The remaining notes are on the crystal's structure and ground state.", "The crystal's relaxation began in space group R-3 with 15 atoms in the primitive cell, and didn't keep that symmetry."], "on_the_method": {"known_error": "We have no test on magnets or on bands as narrow as its electrons' and holes', whose masses depend strongly on the functional, and whose real carriers often hop as small polarons."}}, "run_times": {"this_property": ["r²SCAN single point with band energies, 5 runs (15 atoms, 210 k-points, spin-polarised): from 63 s (bands at 148 k-points) to 1.9 min (bands at 320 k-points) on 16 vCPUs (Intel Xeon), summing to 7.5 min.", "BoltzTraP2, band interpolation and Boltzmann transport (15 atoms, 3 bands, 675 irreducible k-points): 13 s on 4 vCPUs (AMD EPYC).", "Together these used 2.0 vCPU-hours."]}}